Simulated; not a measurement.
{"formula": "LaIrGeO", "space_group": "P4/nmm", "property": "band gap", "method": {"name": "HSE06, without phonons or spin–orbit coupling, but for the values that name the coupling", "program": "dft", "known_error": "In our tests HSE06 closed several narrow gaps, of up to 0.3 eV, and an optical one of 0.75 eV. A zero can also be false where the real crystal has a lower symmetry."}, "notes": ["The calculation keeps the crystal's symmetry, so it could miss a gap that needs orbitals or charges to order, or atoms to pair."], "values": {"band_gap_eV": 0.0, "band_gap_with_spin_orbit_eV": 0.0}, "structure": {"origin_choice": 2, "cell": {"a": 4.121, "c": 8.703}, "sites": [["La", "2c", 0.25, 0.25, 0.3625], ["Ir", "2a", 0.75, 0.25, 0], ["Ge", "2c", 0.25, 0.25, 0.8471], ["O", "2b", 0.75, 0.25, 0.5]], "relaxed_in": "r²SCAN", "starting_structure": "a calculated one from the Alexandria database"}, "ground_state": {"method": "r²SCAN", "program": "dft", "energy_above_hull_meV_per_atom": 0, "band_gap_eV": 0.0, "band_gap_with_spin_orbit_eV": 0.0, "magnetic_order": "none"}, "notes_on_the_results": {"notes": ["When HSE06 is made self-consistent with spin–orbit coupling, there is still no gap."]}, "run_times": {"this_property": ["HSE06 single point with band energies (8 atoms, 147 k-points, bands at 3 k-points): 77 s on 16 vCPUs (AMD EPYC).", "HSE06 single point (8 atoms, 147 k-points): 38 s on 16 vCPUs (AMD EPYC).", "r²SCAN+SOC single point with band energies (8 atoms, 192 k-points, with a search for the band edges over many further k-points): 12 s on 16 vCPUs (AMD EPYC).", "HSE06+SOC single point with band energies (8 atoms, 147 k-points, bands at 3 k-points): 9.9 min on 16 vCPUs (AMD EPYC).", "Together these used 3.2 vCPU-hours."]}}